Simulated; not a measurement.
{"formula": "C12H15Cl3", "space_group": "P-1", "property": "refractive index and optical absorption", "method": {"name": "r²SCAN+rVV10 by independent particles, moved to HSE06's gap, without excitons, local fields, phonons or spin–orbit coupling", "program": "dft", "known_error": "In our tests on three crystals of molecules or rare-gas atoms the refractive index was 6 to 9% too high, partly because their relaxed cells are denser than the measured ones."}, "notes": ["Local fields, which are strong in a molecule or a molecular ion, would lower the index most along its bonds, and can halve the birefringence.", "The onsets rest on HSE06's gap, which is too narrow in such crystals, and leave out excitons, which lower a real edge and so take back much of that error, or reverse it. In our two tests, that gap lay 0.3 and 0.4 eV above the measured edge of absorption.", "Coordinates of k are in the reciprocal axes of the conventional cell.", "The remaining notes are on the crystal's structure and ground state.", "In a crystal of molecules, the gap in r²SCAN+rVV10 was typically 35 to 45% narrower than by G₀W₀ in our tests."], "structure": {"cell": {"a": 9.122, "b": 9.197, "c": 9.123, "alpha": 118.93, "beta": 107.6, "gamma": 102.07}, "sites": [["C", "2i", 0.0436, 0.3054, 0.3965], ["C", "2i", 0.0583, 0.8175, 0.407], ["C", "2i", 0.0988, 0.3585, 0.2834], ["C", "2i", 0.1109, 0.8859, 0.3043], ["C", "2i", 0.1119, 0.304, 0.6759], ["C", "2i", 0.1273, 0.806, 0.6777], ["C", "2i", 0.1615, 0.3664, 0.5775], ["C", "2i", 0.1801, 0.8681, 0.5807], ["C", "2i", 0.2367, 0.3617, 0.8664], ["C", "2i", 0.2552, 0.8594, 0.8625], ["C", "2i", 0.3401, 0.4977, 0.6628], ["C", "2i", 0.3655, 0.9815, 0.6613], ["H", "2i", 0.0058, 0.8751, 0.1976], ["H", "2i", 0.021, 0.2513, 0.1315], ["H", "2i", 0.0887, 0.4848, 0.3102], ["H", "2i", 0.1851, 0.4013, 0.9661], ["H", "2i", 0.2088, 0.0259, 0.3974], ["H", "2i", 0.2179, 0.763, 0.895], ["H", "2i", 0.23, 0.3809, 0.3165], ["H", "2i", 0.2668, 0.2487, 0.8546], ["H", "2i", 0.3562, 0.477, 0.9316], ["H", "2i", 0.3524, 0.5737, 0.6025], ["H", "2i", 0.3807, 0.8814, 0.8726], ["H", "2i", 0.3889, 0.0525, 0.5985], ["H", "2i", 0.4002, 0.5946, 0.8162], ["H", "2i", 0.4256, 0.0853, 0.8146], ["H", "2i", 0.4345, 0.8951, 0.6379], ["Cl", "2i", 0.2042, 0.7462, 0.1761], ["Cl", "2i", 0.2833, 0.078, 0.0607], ["Cl", "2i", 0.4773, 0.3795, 0.6213]], "relaxed_in": "r²SCAN+rVV10", "starting_structure": "a measured one from the Crystallography Open Database"}, "values": {"refractive_index_at_long_wavelengths": 1.78, "electronic_permittivity": 3.15, "refractive_index_at_589_nm": 1.82, "refractive_index_at_589_nm_by_polarisation": {"at 28° from b": 1.68, "at 28° from c": 1.88, "at 29° from a": 1.89}, "birefringence_at_long_wavelengths": 0.168, "birefringence_at_589_nm": 0.201, "abbe_number": 24, "onset_of_direct_absorption_at_1_per_μm_eV": 4.55, "onset_above_band_gap_eV": 0.21, "onset_of_direct_absorption_at_10_per_μm_eV": 4.61, "direct_absorption_at_589_nm_per_μm": 0, "efficiency_of_an_ideal_solar_cell_0.5_μm_thick_by_direct_absorption_percent": 0.0}, "ground_state": {"method": "r²SCAN+rVV10", "program": "dft", "energy_above_hull_meV_per_atom": 95, "magnetic_order": "none"}, "notes_on_the_results": {"notes": ["Every transition is moved up by 0.76 eV, which makes the least direct gap 4.40 eV, as in HSE06. The band gap in HSE06 is 4.34 eV, and without phonons nothing is absorbed between the two.", "The transition across r²SCAN+rVV10's least direct gap, at the zone-boundary point k = (0, 0, 0.5), is forbidden or nearly so: its Kane energy 2|p|²/m is under 0.01 eV. The first transition at that point whose mean Kane energy is 1 eV or more lies 0.18 eV higher.", "Some polarisation reaches 1 per μm at 4.53 eV, and at 4.74 eV all of them do, a spread of 0.20 eV. The first polarisation lies at 20° from c and the last at 43° from b, 85° apart.", "Up to 11 eV, the mean ε₂, smoothed by 0.1 eV, has peaks of 5.8 at 5.1 eV, 0.71 at 6.4 eV and 0.68 at 7.4 eV.", "The remaining notes are on the crystal's structure and ground state.", "Its volume ends 5% smaller than in the measured structure from which it began. The calculation leaves out thermal and zero-point expansion."]}, "run_times": {"this_property": ["HSE06 single point with band energies (60 atoms, 12 k-points, bands at 6 k-points): 61 s on 16 vCPUs (Intel Xeon).", "r²SCAN+rVV10 single point with independent-particle optics (60 atoms, 3×3×3 k-mesh, 226 bands, k·p interpolation between the k-points): 63 s on 16 vCPUs (Intel Xeon).", "r²SCAN+rVV10 single point with independent-particle optics (60 atoms, 3×3×3 k-mesh, 1 k-point for the optics, 90 empty bands): 18 s on 16 vCPUs (AMD EPYC).", "Together these used 38 vCPU-minutes."]}}